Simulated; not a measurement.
{"material": "Ir(111) on Ca-ended CaTiO₃(010) (orthorhombic perovskite structure)", "family": "metal films on oxides and halides", "design": {"metal": "Ir(111)", "substrate": "CaTiO3(010):Ca"}, "interface": "Ir(111) on Ca-ended CaTiO₃(010) (orthorhombic perovskite structure)", "metal_structure": "fcc", "model": "A clean film on a clean face, at 0 K. It is strained to a common cell with at least six of its atoms to a layer, and never to a smaller one or a multiple of that, even where the two lattices match, so it usually meets the face at many different sites. The work of adhesion is the work to part them, or twice the metal's surface energy if that is less. The contact angle follows from it by the Young–Dupré equation.", "method": "r²SCAN+rVV10 with PAW at 450 eV, in the DFT code. The learned potential PET-MAD searched for the face's reconstruction and the film's placing, and DFT relaxed the lowest that it found, with the ceramic's lower half held and the film's outer layers rigid. There is no dipole correction. Each material's crystal and surface energy, and an insulator's band edges, were calculated once beforehand, and aren't among this design's timed runs.", "check_against_measurements": {"summary": "The work of adhesion was compared with published wetting, mostly read at second hand (Harding 1970, Ogino 1973, Li 1992, Gladkikh 2015, and others). Nearly all is of liquid drops, whose works were divided by 0.78, the median ratio of the liquids' measured tensions to the calculated surface energies. On 46 pairs, changes were 0.73 J/m² off, against 0.84 for predicting none, but changes of substrate alone were no better than predicting none, and Fe, Co and Ni on silica came out about 1 J/m² too low. So the least change is supported only for a change of metal. A single contact angle, fitted to all pairs, does better, at 0.60. Pairs that reacted in the laboratory were left out, though some are allowed here, such as Ti on MgO. The angle was not scored, and the height and the barrier are unchecked. Three pairs that were found later, on Y₂O₃ and BaTiO₃, were missed by 0.4 to 0.6 J/m², and leave those figures nearly as they are. Only 16 of the listed crystals were compared, so the rest are unchecked, as are films of Sb, Bi and compounds.", "properties": {"work of adhesion": {"bar": "missed, with an error in a change of 0.73 J/m² where at most 0.45 was allowed, and 73% of signs right where 80% were needed", "least_change_taken_as_resolved": "0.8 J/m²"}}, "failed": {"a work of adhesion's change between two substrates": "an error in a change of 0.68 J/m², against a bar of 0.45 and 0.60 for predicting no change"}}, "warnings": ["This face's ending names its highest atoms, or an ionic crystal's highest cation, which needn't make up its whole outer plane.", "There is no Hubbard U, and no spin unless the metal is a magnet, so electrons that pass to the oxide's cations are poorly described."], "work_of_adhesion_J_per_m2": 1.11, "work_to_part_J_per_m2": 1.11, "work_to_part_before_sides_relax_J_per_m2": 1.8, "work_to_part_by_PET_MAD_J_per_m2": 0.87, "given_back_as_sides_relax_J_per_m2": {"film": 0.34, "ceramic": 0.34}, "contact_angle_degrees": 128, "metal_surface_energy_J_per_m2": 2.91, "ceramic_surface_energy_mean_of_both_faces_J_per_m2": 1.47, "first_layer_above_highest_ceramic_atom_angstrom": 2.47, "first_layer_to_nearest_ceramic_atom": {"Ir–Ca": {"least_angstrom": 2.96, "mean_angstrom": 3.24, "film_atoms": 14, "film_atoms_near_the_least": 7, "near_means_within_angstrom": 0.35}, "Ir–O": {"least_angstrom": 1.98, "mean_angstrom": 3.13, "film_atoms": 14, "film_atoms_near_the_least": 2, "near_means_within_angstrom": 0.35}, "Ir–Ti": {"least_angstrom": 4.14, "mean_angstrom": 4.83, "film_atoms": 14, "film_atoms_near_the_least": 2, "near_means_within_angstrom": 0.35}}, "in_the_top_angstrom_of_a_cell_of_the_bare_face": "2 O and 2 Ca", "area_angstrom2": 87.2, "film_principal_strains": [0.0309, -0.0506], "angle_as_laid_between_film_shortest_in_plane_bond_and_face_shortest_repeat_degrees": 0.0, "k_mesh": [5, 2, 1], "electron_barrier_with_HSE06_edges_eV": 1.62, "ceramic_HSE06_gap_on_its_mesh_eV": 3.94, "barrier_range_over_the_middle_atoms_eV": 0.71, "barrier_definition": "The bulk's HSE06 conduction edge, lined up on the electrostatic potential at the slab's middle atoms, less the slab's r²SCAN+rVV10 Fermi level. The range is the span of those atoms' line-ups. That span is between single sites of a thin, relaxed slab, and isn't the mean's error. In 173 test designs the innermost atoms alone moved the mean by at most about 0.25 eV.", "bulk_HSE06_and_r2SCAN_edges_seconds_on_16_CPUs": 83, "crystals": ["CaTiO₃ is indexed in Pnma, with a = 5.435 Å, b = 7.608 Å, c = 5.350 Å, as DFT relaxed it. It started from the Crystallography Open Database's entry 1567488, which PET-MAD relaxed first."], "structure_relaxed_by_PET_MAD": {"cell_angstrom": [[5.35, 0.0, 0.0], [0.0, 16.304, 0.0], [0.0, 0.0, 34.098]], "elements": ["Ca", "Ca", "Ca", "Ca", "Ca", "Ca", "O", "O", "O", "O", "O", "O", "O", "O", "O", "O", "O", "O", "Ti", "Ti", "Ti", "Ti", "Ti", "Ti", "O", "O", "O", "O", "O", "O", "Ca", "Ca", "Ca", "Ca", "Ca", "Ca", "O", "O", "O", "O", "O", "O", "O", "O", "O", "O", "O", "O", "Ti", "Ti", "Ti", "Ti", "Ti", "Ti", "O", "O", "O", "O", "O", "O", "Ca", "Ca", "Ca", "Ca", "Ca", "Ca", "O", "O", "O", "O", "O", "O", "O", "O", "O", "O", "O", "O", "Ti", "Ti", "Ti", "Ti", "Ti", "Ti", "O", "O", "O", "O", "O", "O", "Ca", "Ca", "Ca", "Ca", "Ca", "Ca", "O", "O", "O", "O", "O", "O", "O", "O", "O", "O", "O", "O", "Ti", "Ti", "Ti", "Ti", "Ti", "Ti", "O", "O", "O", "O", "O", "O", "Ir", "Ir", "Ir", "Ir", "Ir", "Ir", "Ir", "Ir", "Ir", "Ir", "Ir", "Ir", "Ir", "Ir", "Ir", "Ir", "Ir", "Ir", "Ir", "Ir", "Ir", "Ir", "Ir", "Ir", "Ir", "Ir", "Ir", "Ir", "Ir", "Ir", "Ir", "Ir", "Ir", "Ir", "Ir", "Ir", "Ir", "Ir", "Ir", "Ir", "Ir", "Ir", "Ir", "Ir", "Ir", "Ir", "Ir", "Ir", "Ir", "Ir", "Ir", "Ir", "Ir", "Ir", "Ir", "Ir"], "positions_angstrom": [[2.698, 16.011, 19.08], [2.693, 5.236, 18.998], [2.718, 10.7, 19.096], [5.331, 13.311, 19.092], [5.357, 2.414, 19.023], [5.3, 7.993, 19.062], [3.061, 13.681, 19.067], [3.07, 2.834, 19.285], [3.036, 8.333, 19.076], [4.989, 10.96, 19.058], [4.953, 0.082, 19.086], [4.989, 5.55, 19.282], [1.595, 11.973, 17.481], [1.591, 1.138, 17.575], [1.54, 6.572, 17.536], [1.088, 14.693, 17.506], [1.132, 3.865, 17.603], [1.075, 9.259, 17.461], [2.694, 13.54, 17.284], [2.671, 2.667, 17.232], [2.672, 8.178, 17.306], [-0.027, 16.228, 17.311], [0.025, 5.421, 17.234], [-0.012, 10.853, 17.269], [3.766, 15.196, 16.901], [3.781, 4.313, 17.035], [3.774, 9.742, 16.876], [4.26, 12.469, 16.897], [4.255, 1.632, 16.974], [4.24, 6.994, 16.995], [2.715, 11.104, 15.302], [2.706, 0.194, 15.29], [2.73, 5.659, 15.321], [5.316, 13.811, 15.302], [5.309, 2.904, 15.286], [5.304, 8.381, 15.331], [2.268, 13.492, 15.262], [2.282, 2.62, 15.361], [2.272, 8.005, 15.272], [0.399, 16.233, 15.285], [0.392, 5.294, 15.358], [0.414, 10.757, 15.254], [4.237, 12.445, 13.687], [4.214, 1.579, 13.694], [4.252, 6.987, 13.71], [3.798, 15.166, 13.685], [3.79, 4.281, 13.714], [3.783, 9.717, 13.69], [0.007, -0.01, 13.432], [0.006, 5.462, 13.405], [0.012, 10.887, 13.427], [2.666, 13.586, 13.423], [2.677, 2.72, 13.395], [2.655, 8.185, 13.44], [1.119, 14.737, 13.08], [1.111, 3.838, 13.116], [1.116, 9.269, 13.076], [1.558, 12.006, 13.069], [1.559, 1.154, 13.098], [1.558, 6.533, 13.098], [2.629, 16.075, 11.477], [2.629, 5.206, 11.477], [2.629, 10.641, 11.477], [0.046, 13.358, 11.477], [0.046, 2.489, 11.477], [0.046, 7.923, 11.477], [3.089, 13.689, 11.477], [3.089, 2.82, 11.477], [3.089, 8.255, 11.477], [4.937, 10.972, 11.477], [4.937, 0.103, 11.477], [4.937, 5.537, 11.477], [1.546, 12.044, 9.913], [1.546, 1.175, 9.913], [1.546, 6.61, 9.913], [1.13, 14.761, 9.913], [1.13, 3.892, 9.913], [1.13, 9.327, 9.913], [2.69, 13.517, 9.607], [2.69, 2.648, 9.607], [2.69, 8.082, 9.607], [5.336, 16.234, 9.607], [5.336, 5.365, 9.607], [5.336, 10.8, 9.607], [3.802, 15.179, 9.255], [3.802, 4.309, 9.255], [3.802, 9.744, 9.255], [4.225, 12.461, 9.255], [4.225, 1.592, 9.255], [4.225, 7.027, 9.255], [2.77, 11.042, 7.539], [2.77, 0.173, 7.539], [2.77, 5.608, 7.539], [5.256, 13.76, 7.539], [5.256, 2.89, 7.539], [5.256, 8.325, 7.539], [2.238, 13.508, 7.677], [2.238, 2.638, 7.677], [2.238, 8.073, 7.677], [0.438, 16.225, 7.677], [0.438, 5.356, 7.677], [0.438, 10.79, 7.677], [4.143, 12.295, 6.039], [4.143, 1.426, 6.039], [4.143, 6.86, 6.039], [3.884, 15.012, 6.039], [3.884, 4.143, 6.039], [3.884, 9.578, 6.039], [0.102, 0.08, 5.876], [0.102, 5.515, 5.876], [0.102, 10.95, 5.876], [2.575, 13.667, 5.876], [2.575, 2.798, 5.876], [2.575, 8.232, 5.876], [1.167, 14.751, 5.5], [1.167, 3.882, 5.5], [1.167, 9.316, 5.5], [1.509, 12.033, 5.5], [1.509, 1.164, 5.5], [1.509, 6.599, 5.5], [3.731, 7.446, 22.025], [6.439, 7.505, 21.982], [5.216, 9.849, 21.999], [4.025, 12.184, 22.024], [7.885, 9.79, 22.043], [6.714, 12.186, 22.008], [5.512, 14.564, 22.014], [4.333, 16.931, 21.982], [8.173, 14.511, 21.997], [6.99, 16.901, 21.988], [5.698, 19.241, 21.972], [5.101, 5.356, 21.271], [8.313, 19.038, 21.271], [7.712, 5.136, 21.989], [3.464, 5.966, 24.231], [6.102, 5.926, 24.095], [5.025, 8.303, 24.193], [3.868, 10.637, 24.21], [7.686, 8.295, 24.238], [6.543, 10.64, 24.208], [5.388, 12.978, 24.205], [4.224, 15.304, 24.202], [8.06, 12.964, 24.214], [6.915, 15.311, 24.192], [5.761, 17.65, 24.213], [4.618, 19.971, 24.235], [8.441, 17.65, 24.174], [7.306, 19.949, 24.173], [3.311, 4.436, 26.384], [5.986, 4.436, 26.384], [4.84, 6.765, 26.384], [3.693, 9.094, 26.384], [7.515, 6.765, 26.384], [6.368, 9.094, 26.384], [5.222, 11.424, 26.384], [4.075, 13.753, 26.384], [7.897, 11.424, 26.384], [6.75, 13.753, 26.384], [5.604, 16.082, 26.384], [4.457, 18.411, 26.384], [8.279, 16.082, 26.384], [7.132, 18.411, 26.384], [3.566, 7.542, 28.598], [6.241, 7.542, 28.598], [5.094, 9.871, 28.598], [3.948, 12.2, 28.598], [7.77, 9.871, 28.598], [6.623, 12.2, 28.598], [5.476, 14.529, 28.598], [4.33, 16.858, 28.598], [8.152, 14.529, 28.598], [7.005, 16.858, 28.598], [5.859, 19.188, 28.598], [4.712, 5.213, 28.598], [8.534, 19.188, 28.598], [7.387, 5.213, 28.598]]}, "structure_relaxed_by_DFT": {"cell_angstrom": [[5.35, 0.0, 0.0], [0.0, 16.304, 0.0], [0.0, 0.0, 34.098]], "elements": ["Ca", "Ca", "Ca", "Ca", "Ca", "Ca", "O", "O", "O", "O", "O", "O", "O", "O", "O", "O", "O", "O", "Ti", "Ti", "Ti", "Ti", "Ti", "Ti", "O", "O", "O", "O", "O", "O", "Ca", "Ca", "Ca", "Ca", "Ca", "Ca", "O", "O", "O", "O", "O", "O", "O", "O", "O", "O", "O", "O", "Ti", "Ti", "Ti", "Ti", "Ti", "Ti", "O", "O", "O", "O", "O", "O", "Ca", "Ca", "Ca", "Ca", "Ca", "Ca", "O", "O", "O", "O", "O", "O", "O", "O", "O", "O", "O", "O", "Ti", "Ti", "Ti", "Ti", "Ti", "Ti", "O", "O", "O", "O", "O", "O", "Ca", "Ca", "Ca", "Ca", "Ca", "Ca", "O", "O", "O", "O", "O", "O", "O", "O", "O", "O", "O", "O", "Ti", "Ti", "Ti", "Ti", "Ti", "Ti", "O", "O", "O", "O", "O", "O", "Ir", "Ir", "Ir", "Ir", "Ir", "Ir", "Ir", "Ir", "Ir", "Ir", "Ir", "Ir", "Ir", "Ir", "Ir", "Ir", "Ir", "Ir", "Ir", "Ir", "Ir", "Ir", "Ir", "Ir", "Ir", "Ir", "Ir", "Ir", "Ir", "Ir", "Ir", "Ir", "Ir", "Ir", "Ir", "Ir", "Ir", "Ir", "Ir", "Ir", "Ir", "Ir", "Ir", "Ir", "Ir", "Ir", "Ir", "Ir", "Ir", "Ir", "Ir", "Ir", "Ir", "Ir", "Ir", "Ir"], "positions_angstrom": [[2.682, 16.044, 19.008], [2.699, 5.229, 18.963], [2.706, 10.638, 19.013], [5.323, 13.304, 19.024], [5.333, 2.458, 18.972], [5.323, 7.953, 18.995], [3.057, 13.732, 19.06], [3.067, 2.84, 19.35], [3.066, 8.278, 19.042], [4.973, 10.931, 19.044], [4.925, 0.146, 19.069], [4.986, 5.524, 19.322], [1.581, 11.988, 17.482], [1.577, 1.161, 17.546], [1.528, 6.569, 17.525], [1.072, 14.712, 17.493], [1.148, 3.877, 17.596], [1.095, 9.264, 17.446], [2.685, 13.55, 17.272], [2.651, 2.676, 17.165], [2.682, 8.153, 17.266], [-0.042, 16.248, 17.29], [0.041, 5.41, 17.166], [-0.014, 10.841, 17.248], [3.757, 15.212, 16.884], [3.795, 4.306, 17.034], [3.774, 9.738, 16.855], [4.25, 12.476, 16.901], [4.234, 1.646, 16.944], [4.247, 6.979, 16.959], [2.711, 11.119, 15.284], [2.694, 0.194, 15.265], [2.743, 5.66, 15.28], [5.31, 13.824, 15.297], [5.296, 2.887, 15.242], [5.31, 8.397, 15.294], [2.265, 13.506, 15.267], [2.266, 2.643, 15.344], [2.272, 7.994, 15.268], [0.388, 16.259, 15.282], [0.412, 5.276, 15.346], [0.412, 10.771, 15.257], [4.237, 12.453, 13.691], [4.2, 1.579, 13.684], [4.256, 6.988, 13.71], [3.793, 15.171, 13.683], [3.799, 4.282, 13.709], [3.783, 9.723, 13.695], [-0.004, -0.02, 13.409], [0.002, 5.451, 13.361], [0.006, 10.886, 13.409], [2.669, 13.582, 13.408], [2.679, 2.712, 13.352], [2.662, 8.18, 13.419], [1.114, 14.737, 13.085], [1.116, 3.847, 13.094], [1.113, 9.269, 13.086], [1.562, 12.004, 13.073], [1.552, 1.161, 13.094], [1.56, 6.536, 13.091], [2.629, 16.075, 11.477], [2.629, 5.206, 11.477], [2.629, 10.641, 11.477], [0.046, 13.358, 11.477], [0.046, 2.489, 11.477], [0.046, 7.923, 11.477], [3.089, 13.689, 11.477], [3.089, 2.82, 11.477], [3.089, 8.255, 11.477], [4.937, 10.972, 11.477], [4.937, 0.103, 11.477], [4.937, 5.537, 11.477], [1.546, 12.044, 9.913], [1.546, 1.175, 9.913], [1.546, 6.61, 9.913], [1.13, 14.761, 9.913], [1.13, 3.892, 9.913], [1.13, 9.327, 9.913], [2.69, 13.517, 9.607], [2.69, 2.648, 9.607], [2.69, 8.082, 9.607], [5.336, 16.234, 9.607], [5.336, 5.365, 9.607], [5.336, 10.8, 9.607], [3.802, 15.179, 9.255], [3.802, 4.309, 9.255], [3.802, 9.744, 9.255], [4.225, 12.461, 9.255], [4.225, 1.592, 9.255], [4.225, 7.027, 9.255], [2.77, 11.042, 7.539], [2.77, 0.173, 7.539], [2.77, 5.608, 7.539], [5.256, 13.76, 7.539], [5.256, 2.89, 7.539], [5.256, 8.325, 7.539], [2.238, 13.508, 7.677], [2.238, 2.638, 7.677], [2.238, 8.073, 7.677], [0.438, 16.225, 7.677], [0.438, 5.356, 7.677], [0.438, 10.79, 7.677], [4.143, 12.295, 6.039], [4.143, 1.426, 6.039], [4.143, 6.86, 6.039], [3.884, 15.012, 6.039], [3.884, 4.143, 6.039], [3.884, 9.578, 6.039], [0.102, 0.08, 5.876], [0.102, 5.515, 5.876], [0.102, 10.95, 5.876], [2.575, 13.667, 5.876], [2.575, 2.798, 5.876], [2.575, 8.232, 5.876], [1.167, 14.751, 5.5], [1.167, 3.882, 5.5], [1.167, 9.316, 5.5], [1.509, 12.033, 5.5], [1.509, 1.164, 5.5], [1.509, 6.599, 5.5], [3.728, 7.521, 21.916], [6.425, 7.529, 21.9], [5.214, 9.887, 21.886], [4.047, 12.201, 21.929], [7.877, 9.829, 21.937], [6.73, 12.203, 21.907], [5.546, 14.557, 21.906], [4.375, 16.901, 21.874], [8.203, 14.501, 21.88], [7.02, 16.888, 21.894], [5.755, 19.216, 21.895], [5.065, 5.355, 21.296], [8.373, 19.075, 21.329], [7.69, 5.198, 21.906], [3.483, 5.989, 24.121], [6.127, 5.946, 24.006], [5.04, 8.315, 24.077], [3.876, 10.648, 24.103], [7.708, 8.319, 24.124], [6.547, 10.652, 24.097], [5.398, 12.988, 24.092], [4.232, 15.322, 24.078], [8.074, 12.987, 24.109], [6.923, 15.321, 24.083], [5.764, 17.66, 24.093], [4.626, 19.984, 24.115], [8.448, 17.664, 24.051], [7.31, 19.963, 24.048], [3.321, 4.45, 26.278], [5.996, 4.45, 26.278], [4.85, 6.779, 26.278], [3.703, 9.108, 26.278], [7.525, 6.779, 26.278], [6.379, 9.108, 26.278], [5.232, 11.438, 26.278], [4.085, 13.767, 26.278], [7.907, 11.438, 26.278], [6.761, 13.767, 26.278], [5.614, 16.096, 26.278], [4.468, 18.425, 26.278], [8.29, 16.096, 26.278], [7.143, 18.425, 26.278], [3.576, 7.556, 28.492], [6.251, 7.556, 28.492], [5.105, 9.885, 28.492], [3.958, 12.214, 28.492], [7.78, 9.885, 28.492], [6.633, 12.214, 28.492], [5.487, 14.543, 28.492], [4.34, 16.872, 28.492], [8.162, 14.543, 28.492], [7.016, 16.872, 28.492], [5.869, 19.202, 28.492], [4.722, 5.227, 28.492], [8.544, 19.202, 28.492], [7.398, 5.227, 28.492]]}, "notes_on_the_results": {"warnings": ["The ceramic's top, from which the height is taken, is at its highest O, and 0.25 Å above the bare face's. Of the atoms in its outer 1 Å, 2 of 6 O have risen by 0.22 to 0.25 Å and 3 of 6 Ca have risen by 0.11 to 0.13 Å. The rest have kept their heights within 0.1 Å."]}, "run_times": ["search of a film's placings with PET-MAD (176 atoms): 184 s on 16 vCPUs (AMD EPYC).", "r²SCAN+rVV10 relaxation of a slab, 5 runs (56 to 176 atoms): 34 to 1,698 s each on 16 vCPUs (AMD EPYC, Intel Xeon).", "r²SCAN+rVV10 levels of a slab (176 atoms): 256 s on 16 vCPUs (AMD EPYC)."]}